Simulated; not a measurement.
{"material": "amorphous SiO₂/largely crystalline HfO₂ with an oxide layer of 75% Sn and 25% Ge", "family": "dipole layers between amorphous silica and largely crystalline hafnia", "design": {"dopant": "Sn", "codopant": "Ge", "share": 25}, "added_cations_1e14_per_cm2": {"Ge": 1.81, "Sn": 5.44}, "method": "Learned potentials made this structure. NEP89 quenched the two films, and PET-MAD relaxed them, and then, with every mass set to 25 u, melted the middle of the stack at 5000 K, held it at 3200 K for 4.5 ps, cooled it to 1400 K in 9 ps and then to 100 K, and relaxed it. r²SCAN at 500 eV (PAW, Γ point, dipole correction) then relaxed it for up to 12 steps, towards 0.12 eV/Å. Atoms tagged 0 stayed where the potentials put them, and those tagged 2 moved as one body. The undoped stacks' and crystalline oxides' values were calculated beforehand in the DFT code, with the same PAW files. A threshold shift is the vacuum step of a blank, which is the same stack with a layer of HfO₂, less this stack's.", "check_against_measurements": "This method missed its check: for six elements, differences between mean shifts were 0.32 V off, where 0.25 was allowed and predicting no change gives 0.44. That supports a large change's direction, and not its size. The other quantities are unchecked. No measured shift was compared for Ge. No measured shift was compared for Sn.", "limits": "There is no silicon channel, gate metal or fixed charge, and the layer was put at the interface by hand. The potentials have no explicit long-range electrostatics. PET-MAD's energies favour large dipoles more than r²SCAN's do, so it probably exaggerates differences between layers. The slab's free faces can set its gap. The melt's height is fixed by an assumed volume for each oxide, which the added thickness mostly repeats.", "note": "This is one small glass. Its step scatters from glass to glass by 0.6 to 1.2 V, depending on the layer, so only the mean of many is a prediction. A state's shares are as the DFT code divides it among the atoms, and another division would give other shares.", "zero_of_the_shifts": "The blank only adds HfO₂ to HfO₂, which should shift nothing, yet its vacuum step lies 0.26 ± 0.05 V from that of the stack with no layer, for an unknown cause. So the zero of these shifts is unsure by about that much, and those from the blank were mostly more negative than the measured ones.", "threshold_shift_of_all_cells_V": {"mean": 0.03, "standard_error": 0.074, "cells": 123, "mean_from_the_stack_with_no_layer": 0.295}, "r2SCAN": {"vacuum_step_hafnia_less_silica_eV": -0.47, "slab_gap_eV": 2.594, "highest_filled_state_shares": {"O": 0.95, "Si": 0.0, "Hf": 0.05, "Sn": 0.0, "Ge": 0.0}, "lowest_empty_state_shares": {"O": 0.6, "Si": 0.05, "Hf": 0.03, "Sn": 0.3, "Ge": 0.02}, "threshold_shift_V": -0.506, "largest_force_left_eV_per_angstrom": 0.566, "dopants": {"Ge": {"effective_coordination_number": 3.98, "oxygen_bond_angstrom": 1.761, "share_of_its_oxygens_on_Si": 0.12, "share_of_its_oxygens_on_Hf": 0.5}, "Sn": {"effective_coordination_number": 4.81, "oxygen_bond_angstrom": 2.031, "share_of_its_oxygens_on_Si": 0.38, "share_of_its_oxygens_on_Hf": 0.52}}, "Si_O_Si_bridges": 41, "oxygens_on_one_Si": 14, "O_O_bonds": 0}, "structure_from_the_learned_potentials": {"cell_angstrom": [10.5, 10.5, 29.0], "elements": "O O O O O O Si O Si Si Si O O O O O Si Si Si O O O O O O Si Si Si O O O Si O O O O Si O O O O Si O O O O Si Si O O Si Si O O Si O O O O O Si Si Si Si O O O Si O O O Si O O Hf O O Hf O Hf O O O Hf O Hf O O O O Hf O Hf Hf Hf Hf O O O O O O Hf O O O Hf O Hf O O O O Hf O O Hf Hf O O O Hf O O Hf O Hf O O O Hf Hf O O O Hf Hf O O O O Hf O O O O Sn O O Ge Sn O Sn Sn O Sn Ge O O O O O O O O O O Sn", "tags": "101110011011010001010010011000100001011110010000100011110011111001010101211122122221221112212111211211222111121122221212211221122111221221112221111111111111111111111111", "positions_angstrom": [[7.998, 2.792, 9.568], [5.072, 6.774, 6.443], [7.364, 5.63, 9.3], [10.434, 5.904, 12.654], [1.602, 0.061, 12.007], [7.881, 7.636, 6.106], [1.552, 8.604, 6.449], [6.582, 10.256, 12.359], [3.764, 5.166, 9.863], [4.148, 9.952, 6.281], [7.06, 0.986, 11.42], [4.634, 7.34, 13.15], [2.979, 3.093, 6.35], [3.565, 1.496, 12.648], [3.766, 5.393, 8.173], [9.77, 1.144, 8.538], [4.413, 2.364, 6.582], [1.596, 9.92, 16.31], [8.202, 1.289, 8.942], [5.163, 4.371, 10.101], [1.189, 4.68, 7.932], [5.832, 3.13, 6.274], [9.41, 9.964, 12.109], [2.469, 7.542, 7.313], [9.342, 5.638, 5.385], [0.966, 5.792, 14.023], [3.205, 0.199, 11.729], [9.357, 4.074, 5.832], [6.7, 7.83, 8.298], [0.802, 9.751, 7.312], [2.675, 4.183, 10.643], [0.252, 5.694, 8.793], [4.373, 0.968, 5.734], [9.897, 6.681, 7.793], [2.63, 5.498, 5.85], [8.718, 7.34, 10.792], [3.447, 0.871, 8.735], [1.751, 7.139, 14.467], [0.442, 9.827, 9.86], [7.385, 4.327, 11.444], [5.197, 8.153, 16.209], [7.42, 2.819, 6.554], [1.883, 1.278, 8.552], [5.9, 2.083, 11.213], [0.444, 3.66, 5.744], [4.423, 2.023, 8.17], [1.805, 4.212, 6.476], [0.62, 0.262, 8.551], [8.253, 1.815, 12.207], [3.784, 10.035, 7.874], [9.432, 7.019, 6.253], [6.34, 7.835, 6.72], [1.66, 1.017, 16.161], [9.722, 4.75, 9.731], [7.224, 7.167, 9.773], [0.815, 6.561, 10.023], [8.34, 2.939, 5.146], [7.462, 1.465, 7.487], [3.873, 9.206, 11.673], [3.657, 0.711, 10.277], [5.868, 3.699, 11.376], [10.341, 6.859, 11.324], [4.583, 7.728, 11.59], [3.541, 6.37, 6.898], [8.438, 3.956, 7.23], [7.552, 0.295, 10.009], [2.795, 9.296, 5.576], [8.169, 4.354, 9.964], [5.598, 9.187, 6.156], [0.607, 8.15, 11.894], [0.24, 7.899, 5.709], [0.373, 9.672, 11.47], [7.937, 3.142, 21.836], [6.738, 3.028, 17.888], [2.472, 6.603, 19.667], [0.093, 5.304, 15.328], [7.936, 10.144, 21.837], [4.098, 1.389, 22.333], [8.155, 10.195, 14.545], [1.433, 6.638, 23.428], [7.981, 1.391, 23.793], [10.465, 6.64, 22.034], [10.464, 3.14, 22.036], [8.074, 3.194, 19.759], [2.728, 4.888, 23.804], [1.433, 3.138, 23.429], [3.791, 4.917, 20.248], [3.587, 3.032, 15.265], [9.104, 1.485, 20.204], [7.98, 4.89, 23.792], [6.688, 3.137, 23.423], [3.892, 8.347, 20.081], [9.35, 4.889, 22.321], [5.367, 1.428, 18.579], [6.743, 6.842, 15.805], [7.934, 10.254, 19.716], [0.287, 1.388, 23.849], [1.376, 4.765, 19.334], [1.35, 8.357, 20.042], [5.541, 1.387, 23.854], [4.835, 5.849, 15.343], [7.922, 8.242, 16.601], [1.434, 10.137, 23.429], [0.286, 4.89, 23.85], [2.687, 6.642, 21.847], [6.666, 4.805, 19.962], [2.493, 3.084, 19.675], [9.109, 4.886, 20.263], [5.124, 8.313, 18.336], [10.463, 10.138, 22.038], [1.47, 3.547, 16.976], [1.545, 1.396, 19.53], [5.211, 10.138, 22.041], [6.687, 6.637, 23.422], [2.728, 1.392, 23.806], [5.54, 8.387, 23.854], [5.15, 3.962, 14.682], [9.351, 1.389, 22.321], [3.969, 1.38, 20.189], [2.686, 3.143, 21.846], [7.938, 6.642, 21.836], [7.96, 6.572, 19.628], [4.008, 6.545, 18.282], [2.728, 8.391, 23.803], [4.1, 8.388, 22.332], [9.132, 8.326, 20.172], [0.07, 8.349, 18.524], [5.54, 4.888, 23.854], [7.98, 8.39, 23.791], [7.141, 4.674, 15.636], [2.632, 10.197, 19.674], [8.581, 10.02, 16.564], [0.286, 8.387, 23.851], [5.211, 3.138, 22.041], [9.432, 6.605, 18.221], [6.688, 10.137, 23.423], [9.351, 8.388, 22.321], [1.397, 6.854, 17.854], [9.13, 3.924, 17.816], [6.714, 8.439, 19.511], [5.212, 6.637, 22.04], [4.098, 4.888, 22.333], [2.686, 10.144, 21.847], [6.271, 2.327, 14.72], [6.634, 1.466, 20.032], [2.283, 4.948, 13.5], [7.93, 1.595, 14.094], [6.163, 7.709, 10.931], [4.17, 3.188, 18.322], [1.872, 2.622, 15.532], [3.638, 7.557, 14.891], [4.933, 4.028, 12.693], [5.166, 4.922, 18.698], [2.614, 3.282, 12.516], [3.832, 6.645, 10.608], [7.944, 8.907, 12.925], [7.929, 3.441, 16.629], [0.04, 9.376, 16.17], [1.765, 9.57, 17.917], [9.446, 10.082, 18.39], [7.465, 7.377, 13.974], [4.314, 10.201, 18.308], [8.726, 2.021, 15.878], [2.807, 9.286, 15.463], [6.535, 6.326, 17.906], [1.216, 2.583, 13.892], [6.982, 0.176, 17.809], [0.326, 5.158, 17.425]]}, "structure_after_r2SCAN": {"cell_angstrom": [10.5, 10.5, 29.0], "elements": "O O O O O O Si O Si Si Si O O O O O Si Si Si O O O O O O Si Si Si O O O Si O O O O Si O O O O Si O O O O Si Si O O Si Si O O Si O O O O O Si Si Si Si O O O Si O O O Si O O Hf O O Hf O Hf O O O Hf O Hf O O O O Hf O Hf Hf Hf Hf O O O O O O Hf O O O Hf O Hf O O O O Hf O O Hf Hf O O O Hf O O Hf O Hf O O O Hf Hf O O O Hf Hf O O O O Hf O O O O Sn O O Ge Sn O Sn Sn O Sn Ge O O O O O O O O O O Sn", "tags": "101110011011010001010010011000100001011110010000100011110011111001010101211122122221221112212111211211222111121122221212211221122111221221112221111111111111111111111111", "positions_angstrom": [[8.091, 2.788, 9.563], [5.072, 6.774, 6.443], [7.468, 5.614, 9.218], [10.602, 5.843, 12.489], [1.626, 0.009, 12.012], [7.881, 7.636, 6.106], [1.552, 8.604, 6.449], [6.434, 10.189, 12.21], [3.821, 5.143, 9.837], [4.148, 9.952, 6.281], [6.853, 0.993, 11.327], [4.908, 7.141, 13.007], [2.979, 3.093, 6.35], [3.694, 1.358, 12.587], [3.766, 5.393, 8.173], [9.77, 1.144, 8.538], [4.413, 2.364, 6.582], [1.964, 9.79, 15.731], [8.202, 1.289, 8.942], [5.295, 4.55, 10.166], [1.189, 4.68, 7.932], [5.832, 3.13, 6.274], [9.344, 10.152, 11.81], [2.469, 7.542, 7.313], [9.342, 5.638, 5.385], [1.265, 5.74, 13.717], [3.233, 0.07, 11.724], [9.357, 4.074, 5.832], [6.7, 7.83, 8.298], [0.802, 9.751, 7.312], [2.831, 4.032, 10.525], [0.252, 5.694, 8.793], [4.373, 0.968, 5.734], [9.897, 6.681, 7.793], [2.63, 5.498, 5.85], [8.732, 7.4, 10.686], [3.447, 0.871, 8.735], [2.024, 7.1, 14.181], [0.545, 9.78, 9.817], [7.502, 4.34, 11.4], [5.659, 8.03, 15.68], [7.42, 2.819, 6.554], [1.883, 1.278, 8.552], [5.805, 2.132, 10.886], [0.444, 3.66, 5.744], [4.423, 2.023, 8.17], [1.805, 4.212, 6.476], [0.62, 0.262, 8.551], [7.826, 1.872, 12.332], [3.784, 10.035, 7.874], [9.432, 7.019, 6.253], [6.34, 7.835, 6.72], [1.474, 0.779, 15.331], [9.794, 4.76, 9.764], [7.268, 7.133, 9.698], [0.834, 6.648, 9.954], [8.34, 2.939, 5.146], [7.462, 1.465, 7.487], [3.867, 9.067, 11.722], [3.655, 0.537, 10.244], [5.992, 3.707, 11.347], [10.38, 6.877, 11.267], [4.642, 7.649, 11.516], [3.541, 6.37, 6.898], [8.438, 3.956, 7.23], [7.478, 0.303, 9.959], [2.795, 9.296, 5.576], [8.243, 4.348, 9.937], [5.598, 9.187, 6.156], [0.412, 8.22, 11.95], [0.24, 7.899, 5.709], [0.353, 9.736, 11.416], [8.716, 3.115, 21.213], [7.424, 3.06, 17.428], [3.235, 6.594, 19.094], [0.525, 5.136, 15.039], [8.715, 10.116, 21.214], [4.877, 1.362, 21.711], [8.194, 9.978, 14.224], [2.212, 6.611, 22.806], [8.76, 1.364, 23.171], [11.244, 6.613, 21.412], [11.243, 3.112, 21.414], [8.777, 3.162, 19.161], [3.507, 4.861, 23.182], [2.212, 3.111, 22.806], [4.54, 4.805, 19.624], [3.43, 2.908, 14.675], [9.809, 1.443, 19.571], [8.759, 4.863, 23.169], [7.467, 3.11, 22.8], [4.672, 8.406, 19.508], [10.129, 4.862, 21.698], [6.057, 1.385, 17.8], [7.078, 6.627, 15.193], [8.614, 10.234, 19.126], [1.066, 1.361, 23.226], [2.122, 4.771, 18.797], [2.15, 8.351, 19.443], [6.32, 1.36, 23.232], [5.026, 5.612, 15.237], [8.418, 7.845, 16.016], [2.213, 10.11, 22.806], [1.065, 4.862, 23.228], [3.466, 6.614, 21.225], [7.379, 4.797, 19.447], [3.222, 3.036, 19.057], [9.869, 4.836, 19.646], [5.865, 8.362, 17.781], [11.242, 10.111, 21.415], [1.729, 3.252, 16.66], [2.245, 1.371, 19.046], [5.99, 10.111, 21.419], [7.466, 6.61, 22.8], [3.507, 1.364, 23.183], [6.319, 8.36, 23.231], [5.191, 3.676, 14.809], [10.13, 1.362, 21.699], [4.723, 1.452, 19.474], [3.464, 3.116, 21.223], [8.717, 6.615, 21.213], [8.658, 6.517, 19.063], [4.789, 6.581, 17.822], [3.507, 8.363, 23.18], [4.879, 8.361, 21.709], [9.89, 8.302, 19.597], [0.774, 8.316, 17.994], [6.319, 4.861, 23.231], [8.759, 8.362, 23.168], [7.447, 4.488, 15.032], [3.334, 10.188, 19.065], [9.12, 9.572, 15.99], [1.065, 8.36, 23.228], [5.99, 3.111, 21.419], [10.158, 6.595, 17.695], [7.466, 10.11, 22.801], [10.13, 8.361, 21.698], [2.148, 6.815, 17.273], [9.689, 3.983, 17.273], [7.467, 8.333, 18.946], [5.991, 6.61, 21.417], [4.877, 4.861, 21.71], [3.464, 10.117, 21.224], [6.101, 1.897, 15.355], [7.32, 1.367, 19.292], [2.569, 4.989, 13.103], [7.569, 1.339, 14.17], [6.22, 7.716, 10.841], [4.827, 3.234, 17.449], [1.742, 2.482, 15.089], [3.907, 7.403, 14.709], [5.23, 3.81, 12.792], [5.904, 4.865, 18.117], [2.833, 3.18, 12.433], [3.822, 6.646, 10.531], [7.947, 8.861, 12.431], [8.508, 3.529, 16.081], [0.569, 8.897, 15.718], [2.301, 9.693, 17.334], [10.035, 9.98, 17.748], [7.769, 7.233, 13.403], [4.924, 10.176, 17.655], [9.078, 2.118, 15.215], [3.247, 9.284, 14.915], [7.242, 6.146, 17.289], [1.131, 2.708, 13.447], [7.536, -0.1, 17.158], [0.951, 5.116, 17.044]]}, "run_times": ["melt and quench of 2 cells with the learned potential PET-MAD, 64 runs (168 atoms): 3,478 to 8,667 s each on 4 vCPUs (AMD EPYC).", "r²SCAN relaxation, 128 runs (168 atoms): 98 to 833 s each on 16 vCPUs (AMD EPYC, Intel Xeon).", "HSE06 single point, 4 runs (168 atoms): 520 to 907 s each on 16 vCPUs (AMD EPYC, Intel Xeon)."]}